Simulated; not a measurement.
{"formula": "LiV2O6H", "space_group": "C2/c", "property": "effective masses", "method": {"name": "r²SCAN without spin–orbit coupling or phonons, as the bare bands' conductivity masses, averaged over each edge's carriers at 300 K", "program": "The DFT code and BoltzTraP2 26.3.1"}, "notes": ["A carrier's mass is the harmonic mean over directions.", "The distance to the next band is the least at one k-point, among the states within 0.1 eV of the edge.", "Coordinates of k are in the reciprocal axes of the conventional cell.", "The remaining notes are on the crystal's structure and ground state.", "In a chromate or an alkali metal's vanadate, the gap in r²SCAN can be too wide, as four were by 15 to 23% in our tests."], "caution": "Some of these results are doubtful; see the notes after them.", "structure": {"cell": {"a": 9.751, "b": 9.087, "c": 5.718, "beta": 106.91}, "sites": [["Li", "4e", 0, 0.1178, 0.25], ["V", "8f", 0.2191, 0.406, 0.2386], ["O", "8f", 0.0982, 0.097, 0.6683], ["O", "8f", 0.1551, 0.2403, 0.2083], ["O", "8f", 0.156, 0.4992, 0.9563], ["H", "4e", 0, 0.8811, 0.25]], "relaxed_in": "r²SCAN", "starting_structure": "a calculated one from the Alexandria database"}, "values": {"electron_mass_mₑ": 3.7, "electron_masses_by_direction_mₑ": {"at 2° from c": 2.2, "along b": 5.0, "at 2° from the normal to the bc plane": 6.3}, "electron_density_of_states_mass_mₑ": 5.4, "effective_density_of_conduction_states_at_300_K_per_cm3": 3.1e+20, "conduction_bottom_at": "near k = (0.42, 0, −0.43)", "distance_to_the_next_conduction_band_eV": 0.0, "hole_mass_mₑ": 5.6, "hole_masses_by_direction_mₑ": {"at 7° from a": 2.5, "at 7° from the normal to the ab plane": 12, "along b": 27}, "hole_density_of_states_mass_mₑ": 16, "effective_density_of_valence_states_at_300_K_per_cm3": 1.6e+21, "valence_top_at": "Γ", "distance_to_the_next_valence_band_eV": 0.0}, "ground_state": {"method": "r²SCAN", "program": "dft", "energy_above_hull_meV_per_atom": 41, "magnetic_order": "none"}, "notes_on_the_results": {"notes": ["HSE06 puts the valence top near k = (0.84, 0, −0.62), so the holes' masses may differ from these."], "on_the_method": {"known_error": "We have no test on bands as narrow as its electrons' and holes', whose masses depend strongly on the functional, and whose real carriers often hop as small polarons."}}, "run_times": {"this_property": ["r²SCAN single point with band energies, 5 runs (20 atoms, 40 k-points): from 11 s (bands at 89 k-points) to 43 s (bands at 320 k-points) on 16 vCPUs (Intel Xeon), summing to 2.1 min.", "r²SCAN single point with band energies (20 atoms, 40 k-points, bands at 2 k-points): 13 s on 4 vCPUs (Intel Xeon).", "BoltzTraP2, band interpolation and Boltzmann transport (20 atoms, 11 bands, 470 irreducible k-points): 8 s on 4 vCPUs (AMD EPYC).", "Together these used 36 vCPU-minutes."]}}